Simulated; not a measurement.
{"formula": "NaAsSe2", "space_group": "Pc", "property": "refractive index and optical absorption", "method": {"name": "r²SCAN+rVV10 by independent particles, moved to HSE06's gap, without excitons, local fields, phonons or spin–orbit coupling", "program": "dft", "known_error": "In our tests on 54 crystals with direct gaps over 1.2 eV, it missed the refractive index measured below the gap by 3% on average, while Abbe numbers were about a quarter too high, and absorption near the edge was often only half the measured."}, "notes": ["The onsets share the error of HSE06's gap. In our tests on 150 semiconductors to which it gave 1 to 4 eV, HSE06 missed the measured gap by 0.3 eV on average, and was up to about 1 eV too narrow in ionic ones.", "Coordinates of k are in the reciprocal axes of the conventional cell.", "The remaining notes are on the crystal's structure and ground state.", "The gap in r²SCAN+rVV10 is typically 20 to 30% too narrow, by our tests."], "caution": "Some of these results are doubtful; see the notes after them.", "values": {"refractive_index_at_long_wavelengths": 2.73, "electronic_permittivity": 7.46, "refractive_index_at_589_nm": 3.3, "refractive_index_at_589_nm_by_polarisation": {"at 3° from c": 3.08, "along b": 3.12, "nearly perpendicular to the bc plane": 3.66}, "birefringence_at_long_wavelengths": 0.363, "birefringence_at_589_nm": 0.58, "abbe_number": null, "onset_of_direct_absorption_at_1_per_μm_eV": 2.0, "onset_above_band_gap_eV": 0.2, "onset_of_direct_absorption_at_10_per_μm_eV": 2.47, "direct_absorption_at_589_nm_per_μm": 2.6, "efficiency_of_an_ideal_solar_cell_0.5_μm_thick_by_direct_absorption_percent": 21.4}, "structure": {"cell": {"a": 11.676, "b": 5.906, "c": 11.849, "beta": 90.71}, "sites": [["Na", "2a", 0, 0.003, 0], ["Na", "2a", 0.2439, 0.4865, 0.4927], ["Na", "2a", 0.5002, 0.0234, 0.4734], ["Na", "2a", 0.7409, 0.0273, 0.237], ["As", "2a", 0.2296, 0.0413, 0.7749], ["As", "2a", 0.4779, 0.407, 0.7401], ["As", "2a", 0.7316, 0.4268, 0.9641], ["As", "2a", 0.9801, 0.4852, 0.789], ["Se", "2a", 0.0146, 0.0835, 0.7495], ["Se", "2a", 0.2508, 0.015, 0.9711], ["Se", "2a", 0.2654, 0.449, 0.7423], ["Se", "2a", 0.4889, 0.0144, 0.723], ["Se", "2a", 0.516, 0.4747, 0.9411], ["Se", "2a", 0.7493, 0.0345, 0.9868], ["Se", "2a", 0.768, 0.4734, 0.7605], ["Se", "2a", 0.9901, 0.4951, 0.4854]], "relaxed_in": "r²SCAN+rVV10", "starting_structure": "a measured one from the Crystallography Open Database"}, "measured": ["The measured optical gap is about 1.87 eV, from a Tauc plot that assumes a direct gap, at room temperature, by diffuse reflectance, on a powder, taken here to be of the form with space group Pc (He et al., arXiv:2111.13725, 2021).", "A measured optical gap includes the effect of vibrations, which usually narrow it, by as much as 1 eV in the widest gaps. The exciton's binding lowers it too, and only some calculations include that. It can lie above a calculated one where the gap is indirect or forbidden, or where it is read from a Tauc plot, which depends on the kind of transition that is assumed."], "ground_state": {"method": "r²SCAN+rVV10", "program": "dft", "energy_above_hull_meV_per_atom": 0, "magnetic_order": "none"}, "notes_on_the_results": {"notes": ["Every transition is moved up by 0.46 eV, which makes the least direct gap 1.80 eV, as in HSE06. That is also its band gap.", "The transition across r²SCAN+rVV10's least direct gap, at the zone-boundary point k = (0.5, 0.5, 0), is weak: its Kane energy 2|p|²/m is 0.13 eV, as a mean over polarisations. The first transition at that point whose mean Kane energy is 1 eV or more lies 0.95 eV higher.", "Some polarisation reaches 1 per μm at 1.96 eV, and at 2.06 eV all of them do, a spread of 0.09 eV. The first polarisation lies at 25° from c and the last at 22° from a, 88° apart.", "Up to 9 eV, the mean ε₂, smoothed by 0.1 eV, has peaks of 9.3 at 3.3 eV, 7.4 at 5.1 eV and 5.8 at 8.1 eV.", "Light of 589 nm lies above the direct gap, so the index there is the real part of a complex one, which we haven't tested and which can change fast with the wavelength. The mean index rises by 0.4684 from 656 to 486 nm, for an Abbe number of 4.9, which doesn't count, since the crystal absorbs at or near those wavelengths.", "Sunlight (AM1.5G) offers 19.7 mA/cm² above the band gap of 1.80 eV, of which a film 500 nm thick on a mirror, with no reflection at its front, absorbs 15.6. With only the radiative loss of a perfect absorber with that gap, a film's efficiency would be 21.4%."]}, "run_times": {"this_property": ["HSE06 single point with band energies (32 atoms, 8 k-points, bands at 4 k-points): 82 s on 32 vCPUs (AMD EPYC).", "r²SCAN+rVV10 single point with independent-particle optics (32 atoms, 24 k-points, 12-point k-mesh for the optics, 372 bands, k·p interpolation between the k-points): 76 s on 16 vCPUs (AMD EPYC).", "r²SCAN+rVV10 single point with independent-particle optics (32 atoms, 24 k-points, 1 k-point for the optics, 48 empty bands): 65 s on 16 vCPUs (AMD EPYC).", "Together these used 81 vCPU-minutes."]}}